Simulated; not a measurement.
{"material": "amorphous Si₅₈Al₄₂ oxynitride with 33% N", "family": "silicate, aluminate and oxynitride glasses", "design": {"Al": 42, "Mg": 0, "Sr": 0, "La": 0, "Y": 0, "Sc": 0, "Ta": 0, "Ti": 0, "nitrogen": 33}, "nominal_atomic_percent": {"Si": 22.87, "Al": 16.56, "O": 40.59, "N": 19.99}, "method": "A learned potential (a NEP fitted to r²SCAN) cooled 16 melts of about 400 atoms from 3879 K at 7 K/ps in LAMMPS. Anions were kept from pairing in the melts, and any percentage of N in the name is of the anions. The densities and neighbours are the potential's, at 300 K, over the 16 that stayed amorphous. The mean coordination counts the anions around a cation, which lie within 2.4 Å of Al and 2.1 Å of Si, or 0.1 Å more for nitrogen. The neighbours are counted in the same way. The rest are means over small cells, which the potential quenched faster. r²SCAN in the DFT code relaxed the atoms without spin, in a cell whose volume the potential had set, and HSE06 was run on the result. A gap lies between a cell's highest filled and lowest empty levels at Γ, so tail and defect states count. The formation energy is from the elements' crystals and O₂ and N₂ molecules, with no correction. The quench is many orders of magnitude faster than any real melt's, and the glass has no hydrogen or pores, so a deposited film may be denser or lighter. This composition may crystallise, unmix or lose nitrogen when it is really melted.", "check_against_measurements": {"summary": "This method's density was compared with 56 measurements on bulk silicate, aluminate and oxynitride glasses, of which 23 were new after the potential's last refit. It was 4% low on average and 11% low at worst, in the only glass with Ta, and a change between two glasses was off by 3.7% (root mean square). Only one glass had Ti, and every one with nitrogen also had Mg, Sr, Sc, Y or La. The number density is the same quantity over the known mean mass, so it has the same errors. No deposited film was compared, and nor was any gap, formation energy or coordination number.", "properties": {"density": {"bar": "met", "least_change_taken_as_resolved": "8%"}, "number density": {"bar": "met", "least_change_taken_as_resolved": "8%"}}}, "density_g_per_cm3": {"mean": 2.742, "standard_error": 0.006}, "atoms_per_nm3": {"mean": 81.804, "standard_error": 0.189}, "mean_coordination": {"mean": 4.103, "standard_error": 0.004}, "formation_energy_ev_per_atom": {"mean": -2.3, "standard_error": 0.017}, "r2scan_gap_ev": {"mean": 3.722, "standard_error": 0.076}, "hse06_gap_ev": {"mean": 4.661, "standard_error": 0.072}, "each_glass_density_g_per_cm3": [2.805, 2.744, 2.715, 2.784, 2.705, 2.744, 2.741, 2.741, 2.738, 2.733, 2.765, 2.732, 2.718, 2.75, 2.729, 2.722], "neighbours": {"Al": {"O": {"number": 2.939, "distance_angstrom": 1.83}, "N": {"number": 1.305, "distance_angstrom": 1.898}}, "Si": {"O": {"number": 2.191, "distance_angstrom": 1.65}, "N": {"number": 1.81, "distance_angstrom": 1.728}}}, "small_cells": {"asked": 6, "relaxed": 6, "with_hse06": 6, "whose_relaxation_ended_early": 0, "with_crystalline_order": 0}, "run_times": ["a learned potential's quench at 7 K/ps in LAMMPS, 4 melts to a run, 4 runs (398 to 401 atoms): 4,357 to 4,474 s each on 4 vCPUs (AMD EPYC).", "a learned potential's quench of 6 small cells in LAMMPS (81 atoms): 248 s on 4 vCPUs (AMD EPYC).", "r²SCAN relaxation, 6 runs (79 to 81 atoms): 17 to 50 s each on 16 vCPUs (AMD EPYC).", "r²SCAN single point, 6 runs (79 to 81 atoms): 8 to 12 s each on 16 vCPUs (AMD EPYC, Intel Xeon).", "HSE06 single point, 6 runs (79 to 81 atoms): 17 to 25 s each on 16 vCPUs (AMD EPYC)."]}